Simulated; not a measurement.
{"step": "Ti(CH3)Cp2* → TiCp2* + CH3*", "abbreviations": {"Cp": "cyclopentadienyl, C5H5"}, "face": "TiSi(210)", "about": "Part of a network of reactions for the thermal atomic layer deposition of TiSi on itself. The slab was cut from the crystal at rev-vdW-DF2's lattice (a = 6.520, b = 3.632, c = 4.994 Å), and is 8.2 Å thick, with its lowest 56% of atoms held and Si outermost. In rev-vdW-DF2 it had the lowest surface energy of 38 endings of 9 low-index faces that aren't polar, each in its smallest cell, at chemical potentials midway between those of the film's equilibria with its two neighbouring solids. In rev-vdW-DF2's tests of this slab with Cl, CO and an adatom, a finer k-mesh than the energies' moved an energy of adsorption by up to 0.005 eV (0.3%), a wider cell (where the site was the same) by 0.006 eV (0.4%), and more held layers by 0.03 eV (1.6%), where the percentages are of those energies' mean size.", "method": "Plane-wave PAW DFT in our DFT code. rev-vdW-DF2 made the structures and vibrations, from starts that learned potentials proposed, and r²SCAN+rVV10, optB88-vdW and RPBE are single points on those structures. optB88-vdW is close kin to rev-vdW-DF2, so their agreement shows little, and RPBE has no dispersion, so it binds large fragments too weakly. A star marks what is adsorbed. Each fragment is alone in its cell on a clean face, where a film that grows is crowded and rough. Energies are electronic, with no zero-point energy unless they say so. The slab is Ti64Si64, with its lowest 72 atoms held, in a cell of 1.95 nm² by 25 Å, with a dipole correction. Its k-mesh is 2×2 shifted for structures and 2×2 shifted for energies, which are extrapolated from a Gaussian smearing of 0.2 eV. Each energy had a search for lower electronic states. rev-vdW-DF2's also tested for a magnet, and the other methods have spin only where it found one. Wavenumbers are with the slab held still, so by the reduced mass the stretch of a bond to one of its atoms is too low, by up to about half where that atom is much the lighter. Reactants and products are each at their lowest found, and apart, from runs that aren't among those timed here. Atoms count as bonded within 1.22 times the sum of their covalent radii plus 0.1 Å, and hollows of different stacking aren't told apart.", "search": "The learned potential PET-MAD began 18 scans and 40 guesses with the bonds half made, and refined the lowest, which it also tried at 24 other places. Another learned potential climbed from 32 copies of the lowest tops. DFT tried 1 of the lowest paths, and a lower one may exist. Moves between sites and conformers are taken to be faster than the step. One calculator jumped between all these structures, which is the likely cause of any warning on its trajectory's energy.", "known_errors": ["Against 15 barriers of small molecules on Ru, Rh, Ir and NiAl, derived from measurements (three are those of functionals that match molecular beams, one of them RPBE), the mean absolute error was 0.41 eV (46% of the mean size) in rev-vdW-DF2, 0.50 (55%) in r²SCAN+rVV10, 0.35 (39%) in optB88-vdW and 0.16 (18%) in RPBE. On average rev-vdW-DF2 put the 7 from the gas 0.56 eV (77%) too low, the 5 splittings on the surface 0.29 eV (31%) too low and the 3 recombinations 0.28 eV (22%) too high. In rev-vdW-DF2, 29 differences between them of over 0.2 eV (0.87 on average) were 58% off, and 86% had the right sign. So rev-vdW-DF2 missed our pass mark (0.2 eV and 25%, with differences under 50% off and 85% right in sign). RPBE met it. Trends between faces are barely tested. No measured case had a halogen, a precursor or a large ligand, or was on Mo or a silicide.", "In all 26 whole reactions that were checked against tabulated enthalpies (of metal halides, carbonyls and RuO₄), all four methods put the way from the gaseous precursor to the film too far uphill, by a mean 1.6 to 1.9 eV a molecule (47% to 57% of the mean size). Their spread doesn't show this error, and how it's shared among the steps is unknown.", "A random 162 steps were searched again on PET-MAD alone, about three times as hard and from another seed. In rev-vdW-DF2 its top was over 0.1 eV lower (about 14% of a typical barrier) in 24, and that much higher in 11. Only 10 of the lower ones were converged saddles that lead to the products, and those were at most 0.5 eV lower.", "As a test of the program alone, VASP made r²SCAN+rVV10 single points on the same structures for 1099 steps of smaller fragments without spin. Its barriers differed from our DFT code's by a mean 0.004 eV (0.6% of their mean size), and by at most 0.03."], "outcome": "On the lowest proposed path DFT couldn't converge this step's saddle, so the barrier is only an estimate, which may be too high or too low. The top is no stationary point: DFT relaxed it with its reacting coordinates held where PET-MAD's path was highest, and with springs on any other bond within the adsorbate that was about to part. ", "reaction_energy_eV": {"rev-vdW-DF2": -0.04, "r²SCAN+rVV10": -0.03, "optB88-vdW": 0.12, "RPBE": 0.35, "range": "0.39 eV, 289% of their mean size (0.16 eV without RPBE)", "signs": "differ"}, "in_rev-vdW-DF2": {"apart": {"Ti(CH3)Cp2*": "Ti to 1 Si; C to 1 Ti; H to 1 Ti", "TiCp2*": "Ti to 2 Si and 3 Ti; C to 1 Ti (×6); H to 1 Ti", "CH3*": "C to 1 Si and 2 Ti; H to 1 Ti"}, "at_the_top": {"bonds_to_the_slab_Å": {"Ti1–Si(s)": [2.53], "Ti1–Ti(s)": [2.98, 2.99, 3.06], "C2–Ti(s)": [2.46, 2.46], "H5–Ti(s)": [2.07], "C12–Ti(s)": [2.49], "H13–Ti(s)": [2.11], "C16–Ti(s)": [2.39], "C18–Ti(s)": [2.34], "C20–Ti(s)": [2.4], "C22–Ti(s)": [2.4], "C24–Ti(s)": [2.42]}, "own_bonds_Å": {"Ti1–C6": 2.39, "Ti1–C8": 2.4, "C6–C8": 1.43, "Ti1–C10": 2.36, "C8–C10": 1.41, "Ti1–C12": 2.29, "C10–C12": 1.43, "Ti1–C14": 2.37, "C6–C14": 1.41, "C12–C14": 1.44, "Ti1–C18": 2.49, "C16–C18": 1.43, "C18–C20": 1.43, "C20–C22": 1.41, "C16–C24": 1.41, "C22–C24": 1.43}, "bader_charge_e": -0.57, "bader_charges_e": {"Ti1": 1.21, "C2": -0.46, "C6": -0.14, "C8": -0.15, "C10": -0.13, "C12": -0.29, "C14": -0.14, "C16": -0.13, "C18": -0.32, "C20": -0.15, "C22": -0.14, "C24": -0.13}, "work_function_eV": {"clean": 4.58, "with_it": 3.84}, "d_band_centre_of_the_bonded_atoms_when_clean_eV": 1.02, "moment_of_the_cell_μB": 0.35, "largest_move_of_a_slab_atom_Å": 0.88, "wavenumbers_cm-1": "156i 57 72 89 111 117 149 155 178 186 199 213 235 260 285 296 301 319 342 547 575 583 585 588 644 762 767 776 792 795 812 816 819 823 848 868 880 887 920 975 983 1001 1031 1036 1049 1052 1058 1111 1112 1213 1224 1232 1309 1325 1338 1359 1362 1397 1403 1411 1417 1419 2598 2772 2888 2977 2990 3116 3123 3129 3134 3137 3142 3150 3158", "structure_Å": "Ti1 0.00 0.00 1.64; C2 1.78 2.49 1.42; H3 2.65 1.96 1.84; H4 0.93 2.36 2.12; H5 2.03 3.58 1.64; C6 -0.22 -1.14 3.73; H7 -1.13 -1.08 4.31; C8 0.90 -0.26 3.84; H9 1.00 0.57 4.54; C10 1.87 -0.66 2.90; H11 2.85 -0.21 2.74; C12 1.35 -1.78 2.17; H13 1.98 -2.49 1.58; C14 0.07 -2.10 2.73; H15 -0.57 -2.91 2.41; C16 -1.85 3.05 2.41; H17 -1.17 3.89 2.45; C18 -1.52 1.68 2.68; H19 -0.60 1.40 3.22; C20 -2.73 0.92 2.66; H21 -2.85 -0.13 2.90; C22 -3.78 1.79 2.29; H23 -4.82 1.52 2.17; C24 -3.24 3.11 2.17; H25 -3.80 4.02 1.97; Si(s) -0.67 -0.45 -0.77; Ti(s) 1.17 1.42 -0.71; Ti(s) 1.47 -1.72 -0.32; Ti(s) -2.23 1.73 0.45; Ti(s) 2.17 4.17 -0.34"}}, "notes": ["Whatever has over nine atoms other than H is in a wider cell than the rest. Each energy is taken against its own cell's clean slab."], "doubts": ["Some of these results are doubtful; see the notes after them."], "notes_on_the_results": {"doubts": ["TiCp2* moves an atom of the slab by 0.76 Å, so it doesn't simply lie on the face as that was cut.", "The top moves an atom of the slab by 0.88 Å, so it doesn't simply lie on the face as that was cut."]}, "run_times": ["a search for a fragment's poses with the learned potential PET-MAD (153 atoms): 1,215 s on 16 vCPUs (AMD EPYC).", "a search for a step's saddles with the learned potential PET-MAD (153 atoms): 2,770 s on 16 vCPUs (Intel Xeon).", "rev-vdW-DF2 search for a saddle and its ends in our DFT code, with the learned potential PET-MAD choosing the steps (153 atoms): 8,451 s on 16 vCPUs (Intel Xeon).", "rev-vdW-DF2 relaxation of a slab in our DFT code (128 atoms): 98 s on 16 vCPUs (AMD EPYC).", "rev-vdW-DF2 single point on a slab in our DFT code, with a search for lower electronic states, 3 runs (128 to 153 atoms): 214 to 480 s each on 16 vCPUs (AMD EPYC, Intel Xeon).", "r²SCAN+rVV10 single point on a slab in our DFT code, with a search for lower electronic states, 2 runs (128 to 153 atoms): 248 to 882 s each on 16 vCPUs (Intel Xeon).", "optB88-vdW single point on a slab in our DFT code, with a search for lower electronic states, 2 runs (128 to 153 atoms): 58 to 442 s each on 16 vCPUs (AMD EPYC).", "RPBE single point on a slab in our DFT code, with a search for lower electronic states, 2 runs (128 to 153 atoms): 49 to 538 s each on 16 vCPUs (AMD EPYC, Intel Xeon).", "searches for saddles and their ends with a learned potential, and not DFT (153 atoms): 27 s on one shared H100.", "rev-vdW-DF2 force constants of an adsorbate by finite differences in our DFT code, 5 runs (153 atoms): 2,116 to 5,329 s each on 16 vCPUs (AMD EPYC, Intel Xeon)."]}